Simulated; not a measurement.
{"series": "recombinative desorption, as the reaction changes (crystal: Si; face: (001)-2×1; cover of the other sites: none; site: the two atoms of one dimer; strain: strained by −1.5% in its plane)", "what_changes": "the reaction", "about": "These values are gathered from the members' own records, and the series may have further members that aren't given here. A pair of members is compared in the methods that have both. The methods disagree on it if two put it in opposite orders, each by more than any stated margin, and it's otherwise too close to tell if one is within that margin. Signs are counted likewise. A percentage is null where the mean size is within the margin. Agreement between methods doesn't show that they're right.", "quantities": [{"quantity": "the largest rise on the whole way from the reactants to the products, any desorption included, in eV", "methods_and_checks": ["Plane-wave PAW DFT on slabs in the DFT code, with no zero-point terms. A learned potential proposed the structures, r²SCAN+rVV10 converged them, and any other method is a single point on those. This sort of step missed our check against measurements. Against 6 measured barriers to the desorption of H₂ from Si, Ge and diamond, and of HCl and HBr from Ge, with zero-point terms added and the lowest of our mechanisms for each, r²SCAN+rVV10 was off by 0.33 eV on average (15% of their mean size), and too high in 4. On the same structures the error was 0.34 eV (15%) in HSE06-D3(BJ), 0.43 eV (19%) in rev-vdW-DF2, 0.49 eV (21%) in RPBE. Of 8 differences over 0.3 eV between those cases, r²SCAN+rVV10 had the right sign in 8, and was off by 0.63 eV (39%) on average. Most of the references rest on desorption peaks with an assumed prefactor, and are uncertain by about 15%. The largest misses, on diamond, are each for one mechanism. RPBE has no dispersion term, so can put a state that dispersion binds, as it does a large adsorbed molecule, far too high. The methods' agreement is therefore also counted without it."], "members": [{"member": "Cl* + H* → HCl(g), at the two atoms of one dimer (Si–Cl and Si–H)", "note": "No saddle was found.", "r²SCAN+rVV10": 2.89, "HSE06-D3(BJ)": 2.82, "rev-vdW-DF2": 2.62, "RPBE": 2.27}, {"member": "H* + H* → H₂(g), at the two atoms of one dimer (Si–H and Si–H)", "r²SCAN+rVV10": 2.46, "HSE06-D3(BJ)": 2.43, "rev-vdW-DF2": 2.31, "RPBE": 2.31}], "agreement": {"margin": 0.03, "all methods but RPBE": {"on_each_member's_sign": {"agree": 2, "disagree": 0}, "on_each_pair's_order": {"agree": 1, "disagree": 0}}, "all methods": {"on_each_member's_sign": {"agree": 2, "disagree": 0}, "on_each_pair's_order": {"agree": 0, "disagree": 1}}, "HSE06-D3(BJ) against r²SCAN+rVV10": {"on_each_member's_sign": {"agree": 2, "disagree": 0}, "on_each_pair's_order": {"agree": 1, "disagree": 0}, "mean_difference": -0.05, "mean_absolute_difference_as_percent_of_the_mean_size": 1.9, "mean_absolute_difference_in_changes_between_members_as_percent_of_their_mean_size": 9.3}, "rev-vdW-DF2 against r²SCAN+rVV10": {"on_each_member's_sign": {"agree": 2, "disagree": 0}, "on_each_pair's_order": {"agree": 1, "disagree": 0}, "mean_difference": -0.21, "mean_absolute_difference_as_percent_of_the_mean_size": 7.9, "mean_absolute_difference_in_changes_between_members_as_percent_of_their_mean_size": 27.9}, "RPBE against r²SCAN+rVV10": {"on_each_member's_sign": {"agree": 2, "disagree": 0}, "on_each_pair's_order": {"agree": 0, "disagree": 1}, "mean_difference": -0.385, "mean_absolute_difference_as_percent_of_the_mean_size": 14.4, "mean_absolute_difference_in_changes_between_members_as_percent_of_their_mean_size": 109.3}}}, {"quantity": "the reaction energy, in eV", "methods_and_checks": ["Plane-wave PAW DFT on slabs in the DFT code, with no zero-point terms. A learned potential proposed the structures, r²SCAN+rVV10 converged them, and any other method is a single point on those. This sort of step missed our check against measurements. Against 6 measured barriers to the desorption of H₂ from Si, Ge and diamond, and of HCl and HBr from Ge, with zero-point terms added and the lowest of our mechanisms for each, r²SCAN+rVV10 was off by 0.33 eV on average (15% of their mean size), and too high in 4. On the same structures the error was 0.34 eV (15%) in HSE06-D3(BJ), 0.43 eV (19%) in rev-vdW-DF2, 0.49 eV (21%) in RPBE. Of 8 differences over 0.3 eV between those cases, r²SCAN+rVV10 had the right sign in 8, and was off by 0.63 eV (39%) on average. Most of the references rest on desorption peaks with an assumed prefactor, and are uncertain by about 15%. The largest misses, on diamond, are each for one mechanism. RPBE has no dispersion term, so can put a state that dispersion binds, as it does a large adsorbed molecule, far too high. The methods' agreement is therefore also counted without it."], "members": [{"member": "Cl* + H* → HCl(g), at the two atoms of one dimer (Si–Cl and Si–H)", "r²SCAN+rVV10": 2.89, "HSE06-D3(BJ)": 2.82, "rev-vdW-DF2": 2.62, "RPBE": 2.27}, {"member": "H* + H* → H₂(g), at the two atoms of one dimer (Si–H and Si–H)", "r²SCAN+rVV10": 2.06, "HSE06-D3(BJ)": 2.01, "rev-vdW-DF2": 1.79, "RPBE": 1.63}], "agreement": {"margin": 0.03, "all methods but RPBE": {"on_each_member's_sign": {"agree": 2, "disagree": 0}, "on_each_pair's_order": {"agree": 1, "disagree": 0}}, "all methods": {"on_each_member's_sign": {"agree": 2, "disagree": 0}, "on_each_pair's_order": {"agree": 1, "disagree": 0}}, "HSE06-D3(BJ) against r²SCAN+rVV10": {"on_each_member's_sign": {"agree": 2, "disagree": 0}, "on_each_pair's_order": {"agree": 1, "disagree": 0}, "mean_difference": -0.06, "mean_absolute_difference_as_percent_of_the_mean_size": 2.4, "mean_absolute_difference_in_changes_between_members_as_percent_of_their_mean_size": 2.4}, "rev-vdW-DF2 against r²SCAN+rVV10": {"on_each_member's_sign": {"agree": 2, "disagree": 0}, "on_each_pair's_order": {"agree": 1, "disagree": 0}, "mean_difference": -0.27, "mean_absolute_difference_as_percent_of_the_mean_size": 10.9, "mean_absolute_difference_in_changes_between_members_as_percent_of_their_mean_size": 0.0}, "RPBE against r²SCAN+rVV10": {"on_each_member's_sign": {"agree": 2, "disagree": 0}, "on_each_pair's_order": {"agree": 1, "disagree": 0}, "mean_difference": -0.525, "mean_absolute_difference_as_percent_of_the_mean_size": 21.2, "mean_absolute_difference_in_changes_between_members_as_percent_of_their_mean_size": 22.9}}}]}